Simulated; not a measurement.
{"formula": "Mg3TeSe2", "space_group": "Cc", "property": "phonon spectrum", "method": {"name": "harmonic phonons by finite displacements in r²SCAN+rVV10", "program": "The DFT code for the forces and phonopy 4.13 for the interpolation, with our own scripts for the force constants and sums", "known_error": "In our tests of r²SCAN on insulators without moments, the highest optical frequency at Γ, without any longitudinal shift, was typically 1.3% from the measured one (91 crystals) and the entropy at 298 K 1.2% (62), with nine in ten within about 6 and 4%, but one soft polar mode was 30% too low."}, "notes": ["The force constants are from frozen waves at 6 distinct wavevectors, on a superlattice that is at least 14 Å across.", "The LO–TO splitting is from Born charges and ε∞ found by perturbation theory with r²SCAN.", "The optical frequencies at Γ are without the shift of the longitudinal modes.", "The sums over the modes are given whether or not the crystal survives to each temperature, and leave out anharmonicity and thermal expansion.", "An instability between the calculated wavevectors could be missed, as could a weak one to a uniform strain.", "The Debye temperature is that of a Debye spectrum with the same mean frequency, and can lie far from the usual one, which rests on the sound waves.", "The dispersion's lines are in the reciprocal axes of the conventional cell, and run from Γ up to the wave that doubles the primitive cell. A point with * is interpolated, which is least sure for the lowest branches, and can make a real mode imaginary. At ζ = 0 the longitudinal modes have their shift for that direction.", "Wavevectors q are in the reciprocal axes of the conventional cell. After ≡ comes the shortest equivalent one.", "The values leave out spin–orbit coupling.", "The remaining notes are on the crystal's structure and ground state.", "The gap in r²SCAN+rVV10 is typically 20 to 30% too narrow, by our tests.", "With spin–orbit coupling a gap in r²SCAN+rVV10 is usually too narrow, so it needn't be nearer the real one than the gap without."], "structure": {"cell": {"a": 7.461, "b": 12.939, "c": 7.452, "beta": 109.3}, "sites": [["Mg", "4a", 0, 0.0824, 0], ["Mg", "4a", 0.0262, 0.239, 0.5018], ["Mg", "4a", 0.031, 0.4057, 0.0222], ["Te", "4a", 0.3934, 0.086, 0.1308], ["Se", "4a", 0.3928, 0.2544, 0.6339], ["Se", "4a", 0.3947, 0.4175, 0.1332]], "relaxed_in": "r²SCAN+rVV10", "starting_structure": "a calculated one from the Alexandria database"}, "values": {"has_imaginary_modes": false, "highest_frequency_cm-1": 329, "optical_frequencies_at_gamma_cm-1": [48, 50, 62, 68, 77, 78, 95, 97, 103, 105, 143, 144, 147, 150, 160, 242, 245, 247, 251, 254, 258, 262, 265, 266, 269, 270, 271, 276, 277, 277, 295, 297, 299], "highest_longitudinal_frequency_at_gamma_cm-1": 329, "frequencies_at_zone_boundary_cm-1": {"q = (1, 0, 0) ≡ (0, 1, 0)": [37, 40, 48, 50, 63, 64, 69, 70, 77, 80, 98, 99, 101, 107, 142, 146, 157, 160, 243, 243, 248, 252, 254, 259, 262, 264, 268, 270, 271, 272, 280, 285, 297, 304, 315, 318], "q = (0, 0, 1/2)": [38, 38, 39, 39, 64, 64, 77, 77, 97, 97, 101, 101, 108, 108, 143, 143, 151, 151, 244, 244, 250, 250, 255, 255, 264, 264, 268, 268, 273, 273, 279, 279, 296, 296, 314, 314], "q = (1/2, 1/2, 0)": [42, 49, 56, 61, 64, 66, 71, 79, 85, 90, 95, 98, 104, 113, 137, 143, 146, 151, 242, 246, 246, 248, 257, 261, 264, 265, 265, 268, 271, 273, 276, 291, 294, 300, 310, 316], "q = (1/2, 1/2, 1/2)": [48, 48, 51, 58, 60, 62, 66, 72, 75, 77, 87, 88, 115, 120, 132, 138, 156, 158, 241, 244, 247, 248, 255, 257, 262, 263, 266, 268, 272, 273, 288, 294, 305, 306, 312, 318], "q = (1, 0, 1/2) ≡ (0, 1, 1/2)": [54, 54, 62, 62, 66, 66, 75, 75, 78, 78, 91, 91, 122, 122, 132, 132, 144, 144, 242, 242, 247, 247, 259, 259, 263, 263, 266, 266, 273, 273, 288, 288, 304, 304, 313, 313]}, "dispersion_cm-1": {"(ζ, 0, 0)": {"ζ = 0": [0, 0, 0, 48, 50, 62, 68, 77, 78, 95, 97, 103, 105, 143, 144, 147, 150, 160, 242, 245, 247, 254, 256, 258, 265, 266, 269, 270, 270, 271, 277, 277, 295, 296, 299, 328], "ζ = 1/2*": [35, 41, 59, 62, 65, 68, 73, 75, 76, 91, 99, 103, 107, 124, 129, 141, 147, 152, 242, 245, 248, 249, 258, 261, 264, 264, 266, 266, 269, 274, 276, 287, 297, 303, 309, 315], "ζ = 1": [37, 40, 48, 50, 63, 64, 69, 70, 77, 80, 98, 99, 101, 107, 142, 146, 157, 160, 243, 243, 248, 252, 254, 259, 262, 264, 268, 270, 271, 272, 280, 285, 297, 304, 315, 318]}, "(0, ζ, 0)": {"ζ = 0": [0, 0, 0, 48, 50, 62, 68, 77, 78, 95, 97, 103, 105, 143, 144, 147, 150, 160, 242, 245, 249, 251, 254, 260, 262, 266, 266, 270, 271, 274, 276, 277, 294, 297, 299, 328], "ζ = 1/2*": [20, 36, 51, 54, 57, 62, 68, 71, 74, 86, 90, 94, 97, 132, 145, 146, 154, 160, 241, 245, 249, 252, 253, 259, 263, 265, 267, 270, 271, 275, 278, 284, 292, 301, 306, 324], "ζ = 1": [37, 40, 48, 50, 63, 64, 69, 70, 77, 80, 98, 99, 101, 107, 142, 146, 157, 160, 243, 243, 248, 252, 254, 259, 262, 264, 268, 270, 271, 272, 280, 285, 297, 304, 315, 318]}, "(0, 0, ζ)": {"ζ = 0": [0, 0, 0, 48, 50, 62, 68, 77, 78, 95, 97, 103, 105, 143, 144, 147, 150, 160, 245, 245, 247, 251, 254, 258, 264, 265, 267, 269, 271, 276, 277, 277, 295, 297, 299, 326], "ζ = 1/4*": [22, 22, 46, 47, 54, 65, 69, 74, 79, 97, 97, 101, 102, 137, 143, 149, 149, 152, 243, 245, 250, 251, 255, 256, 264, 264, 268, 268, 273, 274, 276, 279, 296, 296, 304, 323], "ζ = 1/2": [38, 38, 39, 39, 64, 64, 77, 77, 97, 97, 101, 101, 108, 108, 143, 143, 151, 151, 244, 244, 250, 250, 255, 255, 264, 264, 268, 268, 273, 273, 279, 279, 296, 296, 314, 314]}}, "density_of_states": {"bin_width_cm-1": 20, "percent_of_modes": [0, 2, 9, 13, 10, 2, 4, 9, 0, 0, 0, 0, 16, 18, 7, 8, 1]}, "mean_frequency_cm-1": 181, "mean_frequency_by_element_cm-1": {"Mg": 242, "Te": 97, "Se": 133}, "debye_temperature_of_the_mean_frequency_K": 348, "widest_gap_cm-1": 81, "branch_groups": [{"branches": 18, "range_cm-1": [0, 160], "kinetic_energy_percent": {"Se": 54, "Te": 29, "Mg": 16}}, {"branches": 18, "range_cm-1": [241, 329], "kinetic_energy_percent": {"Mg": 84, "Se": 12}}], "zero_point_energy_meV_per_atom": 33.7, "vibrational_free_energy_meV_per_atom": {"50 K": 33, "100 K": 28, "200 K": 8, "298 K": -22, "600 K": -157, "1000 K": -396}, "vibrational_entropy_J_per_K_mol_atoms": {"50 K": 4.9, "100 K": 12.5, "200 K": 25.2, "298 K": 34.0, "600 K": 50.7, "1000 K": 63.3}, "isochoric_heat_capacity_J_per_K_mol_atoms": {"50 K": 7.8, "100 K": 14.7, "200 K": 21.1, "298 K": 23.1, "600 K": 24.5, "1000 K": 24.8}, "isochoric_specific_heat_at_298_K_J_per_g_K": 0.386, "mean_on_site_force_constant_N_per_m": {"Mg": 92, "Te": 102, "Se": 108}, "rms_displacement_along_one_axis_at_298_K_Å": {"Mg": 0.13, "Te": 0.124, "Se": 0.119}, "rms_displacement_along_one_axis_at_0_K_Å": {"Mg": 0.062, "Te": 0.043, "Se": 0.047}, "rms_displacement_by_axis_at_298_K_Å": {"Mg": {"a": 0.129, "b": 0.129, "c": 0.132}, "Te": {"a": 0.122, "b": 0.122, "c": 0.127}, "Se": {"a": 0.118, "b": 0.117, "c": 0.121}}}, "ground_state": {"method": "r²SCAN+rVV10", "program": "dft", "energy_above_hull_meV_per_atom": 27, "magnetic_order": "none"}, "notes_on_the_results": {"notes": ["The zone's boundary is listed only where a wave doubles the cell. The softest mode there has 62% of its kinetic energy on Te, 21% on Se and 17% on Mg."]}, "run_times": {"this_property": ["r²SCAN+rVV10 single point (12 atoms, 4×4×4 k-mesh): 35 s on 4 vCPUs (AMD EPYC).", "r²SCAN+rVV10 single point, 162 runs: from 13 s (12 atoms, 4×4×4 k-mesh) to 27 s (24 atoms, 32 k-points) on 16 vCPUs (AMD EPYC), summing to 52 min.", "r²SCAN DFPT permittivity and Born charges with their ground state (12 atoms, 60 k-points, further k-points of its own for the field's response): 62 s on 16 vCPUs (AMD EPYC).", "phonopy, phonon spectrum and thermal properties from given force constants (12 atoms): 9 s on 4 vCPUs (Intel Xeon).", "phonopy, phonon density of states from given force constants (12 atoms): 4 s on 4 vCPUs (Intel Xeon).", "phonopy, phonon dispersion from given force constants (12 atoms): 1 s on 4 vCPUs (Intel Xeon).", "Together these used 14 vCPU-hours."]}}